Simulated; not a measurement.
{"formula": "Na2Ca3US6", "space_group": "C2/m", "property": "refractive index and optical absorption", "method": {"name": "r²SCAN by independent particles, moved to HSE06's gap, without excitons, local fields, phonons or spin–orbit coupling", "program": "dft", "known_error": "We have no test on magnets, and in our tests on 54 other crystals with direct gaps over 1.2 eV, it missed the refractive index measured below the gap by 3% on average."}, "notes": ["Spin–orbit coupling, which is left out, splits a partly filled f shell, and may change the gap and this spectrum markedly.", "The onsets share the error of HSE06's gap. We have no test on such magnets, and in our tests on four magnetic dioxides of actinides HSE06 missed the measured gap by 0.3 eV on average.", "The remaining notes are on the crystal's structure and ground state.", "A partly filled 5f shell has several states in r²SCAN, and a calculation can end in one that is up to 0.1 eV per atom above the lowest, with another gap and another ranking of the magnetic orders.", "The ground state's moments on uranium are the spins alone, without the orbital moments that spin–orbit coupling brings. The real moments on uranium, and their order, may be quite different, or they may vanish.", "r²SCAN puts the filled 5f levels of uranium too high and the empty ones too low, so the real gap may be much wider than r²SCAN's.", "r²SCAN can choose the wrong magnetic order, or give one to a crystal that really has none."], "caution": "Some of these results are doubtful; see the notes after them.", "structure": {"cell": {"a": 6.998, "b": 12.066, "c": 6.922, "beta": 109.45}, "sites": [["Na", "4g", 0, 0.1665, 0], ["Ca", "2c", 0, 0, 0.5], ["Ca", "4h", 0, 0.3292, 0.5], ["U", "2b", 0, 0.5, 0], ["S", "4i", 0.2681, 0, 0.2454], ["S", "8j", 0.2431, 0.3415, 0.2515]], "relaxed_in": "r²SCAN", "starting_structure": "a calculated one from the Alexandria database"}, "values": {"refractive_index_at_long_wavelengths": 2.08, "electronic_permittivity": 4.34, "refractive_index_at_589_nm": 2.15, "refractive_index_at_589_nm_by_polarisation": {"at 10° from b": 2.13, "at 15° from a": 2.13, "at 8° from c": 2.18}, "birefringence_at_long_wavelengths": 0.046, "birefringence_at_589_nm": 0.056, "abbe_number": 21, "onset_of_direct_absorption_at_1_per_μm_eV": 3.01, "onset_above_band_gap_eV": 0.22, "onset_of_direct_absorption_at_10_per_μm_eV": 4.43, "direct_absorption_at_589_nm_per_μm": 0, "efficiency_of_an_ideal_solar_cell_0.5_μm_thick_by_direct_absorption_percent": 2.7}, "ground_state": {"method": "r²SCAN", "program": "dft", "energy_above_hull_meV_per_atom": 17, "magnetic_order": "antiferromagnetic"}, "notes_on_the_results": {"notes": ["Every transition is moved up by 1.89 eV, which makes the least direct gap 2.81 eV, as in HSE06. The band gap in HSE06 is 2.79 eV, and without phonons nothing is absorbed between the two.", "The transition across r²SCAN's least direct gap is forbidden or nearly so: its Kane energy 2|p|²/m is under 0.01 eV. No transition at that point up to 3.0 eV higher has a mean Kane energy of 1 eV.", "Some polarisation reaches 1 per μm at 2.97 eV, and at 3.81 eV all of them do, a spread of 0.84 eV. The first polarisation lies at 13° from c and the last at 3° from a, 83° apart. In between, the strongest absorption falls back to 0.00 per μm, at 3.47 eV.", "Up to 10 eV, the mean ε₂, smoothed by 0.1 eV, has peaks of 5.4 at 6.7 eV and 6.7 at 8.7 eV.", "Sunlight (AM1.5G) offers 3.2 mA/cm² above the band gap of 2.79 eV, of which a film 500 nm thick on a mirror, with no reflection at its front, absorbs 1.2. With only the radiative loss of a perfect absorber with that gap, a film's efficiency would be 2.7%. That is as uncertain as the absorption near the edge.", "The shift exceeds the gap that it corrects, so the strength of the absorption near the edge is uncertain. Where that absorption is strong, the index is uncertain too, even at long wavelengths. In a magnet one shift for all transitions is crude, and those within an ion's own shell, which colour many such crystals, are missing. With uranium, spin–orbit coupling could lower the edge by anything from almost nothing to about 1.2 eV, and no value from this spectrum is corrected for that. If p, d or f levels of uranium form a band edge, spin–orbit coupling mixes them, which can brighten a weak or forbidden transition, though not one that parity forbids, and can shrink the spread between polarisations. r²SCAN misplaces the f levels of uranium, so the transitions from or to them are unreliable."]}, "run_times": {"this_property": ["HSE06 single point with band energies, 2 runs (24 atoms, 18 k-points, bands at 6 k-points, spin-polarised): 29 to 39 min each on 32 vCPUs (Intel Xeon).", "PBEsol+U single point, with its SCF unconverged (24 atoms, 9 k-points, spin-polarised): 2.1 min on 4 vCPUs (Intel Xeon).", "PBEsol+U single point, 2 runs (24 atoms, 9 k-points, spin-polarised): 43 s to 5.1 min each on 4 vCPUs (Intel Xeon).", "PBEsol+U search for the lowest filling of the orbitals (24 atoms, 9 k-points, spin-polarised, light settings): 8.0 min on 4 vCPUs (Intel Xeon).", "r²SCAN single point with independent-particle optics, 2 runs (24 atoms, 80 k-points, spin-polarised): 3.0 min (1 k-point for the optics, 89 empty bands) and 28 min (156 empty bands, k·p interpolation between the k-points) on 16 vCPUs.", "Together these used 46 vCPU-hours."]}}